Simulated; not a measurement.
{"formula": "Li2AlB5O10", "space_group": "P2_1/c", "property": "spin–orbit splittings at the band edges", "method": {"name": "r²SCAN with spin–orbit coupling", "program": "dft", "known_error": "In our tests on 11 semiconductors with no atom heavier than tellurium, r²SCAN's split-off energies were typically 5% under the measured ones (in Carrier and Wei, arXiv:cond-mat/0403409), while its gaps are usually too narrow, and its spin splittings have had only one test against measurement (Sakano et al., arXiv:1205.3005)."}, "notes": ["The bands, and so the gap, were made self-consistent with spin–orbit coupling, with no atom moved.", "The crystal has an inversion, which with time reversal keeps every level twofold, so no band's spins are split.", "Coordinates of k are in the reciprocal axes of the conventional cell.", "The remaining notes are on the crystal's structure and ground state.", "The gap in r²SCAN is typically 20 to 30% too narrow, by our tests."], "values": {"r²SCAN_gap_without_the_coupling_eV": 6.3, "r²SCAN_gap_with_the_coupling_eV": 6.3, "valence_top_at": "zone-boundary point k = (0.5, 0, 0)", "conduction_bottom_at": "Γ", "valence_spin_splitting_meV": 0, "valence_spin_splitting_coefficient_α_eV_Å": 0, "conduction_spin_splitting_meV": 0, "conduction_spin_splitting_coefficient_α_eV_Å": 0}, "structure": {"cell": {"a": 7.058, "b": 14.925, "c": 7.055, "beta": 90.71}, "sites": [["Li", "4e", 0.1015, 0.1718, 0.498], ["Li", "4e", 0.3016, 0.5711, 0.5864], ["Al", "4e", 0.1488, 0.1244, 0.0376], ["B", "4e", 0.2008, 0.0287, 0.4022], ["B", "4e", 0.2108, 0.7207, 0.52], ["B", "4e", 0.2416, 0, 0.7361], ["B", "4e", 0.3199, 0.6199, 0.0067], ["B", "4e", 0.4552, 0.2463, 0.4996], ["O", "4e", 0.081, 0.6544, 0.5318], ["O", "4e", 0.1492, 0.092, 0.2749], ["O", "4e", 0.1633, 0.0518, 0.5907], ["O", "4e", 0.1682, 0.6912, 0.9927], ["O", "4e", 0.2399, 0.0312, 0.9176], ["O", "4e", 0.2735, 0.2248, 0.0122], ["O", "4e", 0.2812, 0.5512, 0.8587], ["O", "4e", 0.3175, 0.5804, 0.1954], ["O", "4e", 0.3994, 0.6934, 0.5404], ["O", "4e", 0.4964, 0.159, 0.5267]], "relaxed_in": "r²SCAN", "starting_structure": "a measured one from the Crystallography Open Database"}, "ground_state": {"method": "r²SCAN", "program": "dft", "energy_above_hull_meV_per_atom": 9, "magnetic_order": "none"}, "notes_on_the_results": {"notes": ["Without the coupling, neither edge is a threefold level that lies clear of the other bands, so no split-off energy is given."]}, "run_times": {"this_property": ["r²SCAN+SOC single point with band energies (72 atoms, 16 k-points, with a search for the band edges over many further k-points): 54 s on 16 vCPUs (AMD EPYC)."]}}